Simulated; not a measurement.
{"formula": "K2UW2O10", "space_group": "Pnma", "property": "refractive index and optical absorption", "method": {"name": "r²SCAN by independent particles, moved to HSE06's gap, without excitons, local fields, phonons or spin–orbit coupling", "program": "dft", "known_error": "In our tests on 54 crystals with direct gaps over 1.2 eV, it missed the refractive index measured below the gap by 3% on average, while Abbe numbers were about a quarter too high, and absorption near the edge was often only half the measured."}, "notes": ["The onsets share the error of HSE06's gap.", "Coordinates of k are in the reciprocal axes of the conventional cell.", "The remaining notes are on the crystal's structure and ground state.", "Where empty 5f levels set the gap, that in r²SCAN can be far narrower than a hybrid functional's, and we haven't tested it against measurement.", "With spin–orbit coupling a gap in r²SCAN is usually too narrow, so it needn't be nearer the real one than the gap without."], "caution": "Some of these results are doubtful; see the notes after them.", "structure": {"cell": {"a": 14.103, "b": 7.577, "c": 8.622}, "sites": [["K", "4c", 0.1949, 0.25, 0.1519], ["K", "4c", 0.2821, 0.25, 0.6706], ["U", "4c", 0.4957, 0.25, 0.0261], ["W", "8d", 0.0734, 0.502, 0.855], ["O", "4c", 0.0809, 0.25, 0.8676], ["O", "4c", 0.1223, 0.25, 0.4423], ["O", "4c", 0.3693, 0.25, 0.9894], ["O", "4c", 0.4635, 0.25, 0.3124], ["O", "8d", 0.0161, 0.0281, 0.651], ["O", "8d", 0.0769, 0.534, 0.0655], ["O", "8d", 0.1926, 0.5307, 0.8099]], "relaxed_in": "r²SCAN", "starting_structure": "a measured one from the Crystallography Open Database"}, "values": {"refractive_index_at_long_wavelengths": 1.94, "electronic_permittivity": 3.78, "refractive_index_at_589_nm": 1.99, "refractive_index_at_589_nm_by_polarisation": {"along a": 1.97, "along b": 2.0, "along c": 2.01}, "birefringence_at_long_wavelengths": 0.017, "birefringence_at_589_nm": 0.034, "abbe_number": 27, "onset_of_direct_absorption_at_1_per_μm_eV": 4.31, "onset_above_band_gap_eV": 0.29, "onset_of_direct_absorption_at_10_per_μm_eV": 4.61, "direct_absorption_at_589_nm_per_μm": 0, "efficiency_of_an_ideal_solar_cell_0.5_μm_thick_by_direct_absorption_percent": 0.0}, "ground_state": {"method": "r²SCAN", "program": "dft", "energy_above_hull_meV_per_atom": 0, "magnetic_order": "none"}, "notes_on_the_results": {"notes": ["Every transition is moved up by 1.56 eV, which makes the least direct gap 4.08 eV, as in HSE06. The band gap in HSE06 is 4.02 eV, and without phonons nothing is absorbed between the two.", "The transition across r²SCAN's least direct gap, at the zone-boundary point k = (0.5, 0, 0.5), is forbidden or nearly so: its Kane energy 2|p|²/m is under 0.01 eV. The first transition at that point whose mean Kane energy is 1 eV or more lies 1.61 eV higher.", "Some polarisation reaches 1 per μm at 4.14 eV, and at 4.48 eV all of them do, a spread of 0.35 eV. By axis, it is first reached at 4.48 eV along a, 4.14 eV along b and 4.18 eV along c.", "Up to 11 eV, the mean ε₂, smoothed by 0.1 eV, has peaks of 2.2 at 5.1 eV, 2.8 at 5.6 eV and 4.8 at 7.4 eV.", "With an empty 5f shell, the real absorption can begin far under HSE06's gap. UO₃'s begins about 1 eV under it (Wei et al., Chem. Sci. 16, 6744, 2025), and uranyl salts absorb from 2.5 eV (Skrodzki et al., Sci. Rep. 8, 11629, 2018), though our HSE06 gives UO₂F₂ a gap of 5.0 eV. If p, d or f levels of uranium and W form a band edge, spin–orbit coupling mixes them, which can brighten a weak or forbidden transition, though not one that parity forbids, and can shrink the spread between polarisations. r²SCAN misplaces the f levels of uranium, so the transitions from or to them are unreliable.", "Spin–orbit coupling, which is left out, narrows the least direct gap by 0.23 eV, and may move the onsets by as much.", "A uranyl group also absorbs light from about 2.5 eV (Skrodzki et al., 2018, Sci. Rep. 8, 11629), by an excitation within the group, which a band gap leaves out.", "The remaining notes are on the crystal's structure and ground state.", "The ground state's band edges weren't searched for again with spin–orbit coupling, so its gap with that may be too wide."]}, "run_times": {"this_property": ["HSE06 single point with band energies (60 atoms, 8 k-points, bands at 4 k-points): 6.8 min on 32 vCPUs (AMD EPYC).", "r²SCAN single point with independent-particle optics (60 atoms, 24 k-points, 12-point k-mesh for the optics, 518 bands, k·p interpolation between the k-points): 87 s on 16 vCPUs (AMD EPYC).", "r²SCAN single point with independent-particle optics (60 atoms, 24 k-points, 1 k-point for the optics, 185 empty bands): 50 s on 16 vCPUs (AMD EPYC).", "Together these used 4.3 vCPU-hours."]}}